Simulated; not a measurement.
{"formula": "AgF", "space_group": "Fm-3m", "property": "the electronic and static permittivities, Born charges and optical vibrations at Γ", "method": {"name": "the dielectric response, starting from the crystal as relaxed in HSE06", "program": "our DFT code", "run_in": "HSE06", "as_run": ["Our DFT code calculated the response to a field and the vibrations at Γ by perturbation theory in HSE06, for the relaxed crystal."], "by_quantity": ["birefringence: HSE06, of the electrons alone, at long wavelengths; in size", "refractive index: HSE06, of the electrons alone, at long wavelengths"], "in_general": "Perturbation theory gives the electronic permittivity and, except in most magnets, the Born charges. Where it can't take the ground state's functional, another stands in. Harmonic vibrations give the ions' part. Against measurements, r²SCAN's electronic permittivity was typically 5% off (HSE06's 2%), at worst 31% high or 66% low, and the top frequency 3%. Across 120 crystals, r²SCAN's static permittivity was typically 4% off below 20, and 21% above. Our DFT code gives the electrons' response and force constants. A repeat uses VASP. Our own scripts take slopes where runs give only forces or Berry phases, impose symmetry and sum rules, find the modes, and apply Gonze and Lee's formulas."}, "notes": ["Our DFT code calculated the response to a field and the vibrations at Γ by perturbation theory in HSE06, for the relaxed crystal."], "structure": {"cell": {"a": 5}, "sites": [["Ag", "4a", 0, 0, 0], ["F", "4b", 0.5, 0.5, 0.5]], "relaxed_in": "HSE06", "starting_structure": "a measured one from the Crystallography Open Database"}, "values": {"electronic_permittivity": 3.24, "static_permittivity": 10.9, "refractive_index": 1.801, "birefringence": 0, "lowest_optical_vibration_at_Γ_in_cm⁻¹": 158, "highest_vibration_at_Γ_without_the_longitudinal_shift_in_cm⁻¹": 158, "highest_vibration_at_Γ_with_the_longitudinal_shift_in_cm⁻¹": 290}, "notes_on_the_results": {"notes": ["Electronic permittivity ε∞, with the ions held: 3.24. Well below the gap and above the vibrations, the mean gives a refractive index of 1.801.", "Born charges in e, as means over directions: Ag +1.40, F −1.40.", "Static permittivity, with the ions free and the cell held: 10.9. The ions' part comes from the vibration at 158 cm⁻¹, whose kinetic energy is 85% F and 15% Ag.", "Optical vibrations at Γ, without the longitudinal shift, in cm⁻¹: 158* (×3). Those marked * are infrared-active. With the field that a long polar wave brings, the highest frequency in any direction is 290 cm⁻¹."]}, "run_times": {"this_calculation": ["Our DFT code, HSE06 DFPT Γ-point phonons with their ground state (2 atoms, 9×9×9 k-mesh): 97 s on 16 vCPUs (Intel Xeon).", "Our DFT code, HSE06 single point (2 atoms, 6×6×6 k-mesh): 3 s on 16 vCPUs (Intel Xeon).", "Our DFT code, HSE06 DFPT permittivity and Born charges with their ground state (2 atoms, 6×6×6 k-mesh, 6×6×6 k-mesh for the field's response in a reduced basis, 4×4×4 k-mesh for the exact exchange in that response): 31 s on 16 vCPUs (Intel Xeon).", "Together these used 35 vCPU-minutes."]}}